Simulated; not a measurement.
{"material": "amorphous Ge₄₅Se₅₅", "family": "selector and phase-change alloys", "design": {"base": "Ge", "second": "Se", "second_percent": 55, "third": null, "third_percent": 0, "fourth": null, "fourth_percent": 0}, "nominal_atomic_percent": {"Ge": 45.0, "Se": 55.0}, "method": "A learned potential (a NEP) cooled 6 melts of about 100 atoms (starting temperature 1200 K) at 0.7 K/ps, under 0.3 GPa, and another, PET-MAD, annealed them. r²SCAN+rVV10 then relaxed each glass's atoms and volume at 0 K. The melts were cooled under a load, which was chosen to bring six trial glasses near their measured densities. So fast a quench leaves more disorder than a real glass has, and the composition may really crystallise or unmix. VASP then calculated the cells in r²SCAN+rVV10 at one k-point, without spin. A cell counts as relaxed if no force is over 0.15 eV/Å. A learned potential proposes how the ions follow a strain or a field, and directions in which it slides are pinned. That can leave one cell's modulus a fifth too high. The moduli are Voigt's averages, an upper bound. Neighbours are counted within 0.4 Å of the sum of their covalent radii but not across four-membered rings, and their means are over the atoms. The mean bond length averages each kind of bond's median. The formation energy is from the elements' crystals and molecules, whose runs had their own cutoff and k-meshes, with no correction. The electrons' responses are plain r²SCAN's. The spectrum is of independent electrons on a finer mesh, with the empty bands raised by HSE06's shift. Tauc's line is fitted where α is 100,000 to 400,000 per cm. The index is at 1550 nm, from that spectrum alone. The index leaves out the defects' absorption, below the Tauc gap or under 0.25 eV in r²SCAN. A nearly gapless cell's index can be a fifth from the others'.", "check_against_measurements": {"summary": "Against measurements on chalcogenide films and glasses, this method's mean error, and its root-mean-square error in a change, were: density 3% low and 4% (32 cases, and 1 with no value); Young's modulus 14% low and 20% (32 cases); index 7% high and 11% (18 cases); dielectric constant κ 4% high and 24% (8 cases, and 2 with no value); Tauc gap 22% low and 29% (27 cases). Over amorphous materials of all sorts, they were 1% high and 2% for 50 bond lengths, and 1% high and 13% for 53 coordination numbers. Between like materials the Tauc gap did no better than predicting no change. There were too few cases to judge dielectric constant κ. No formation energy or thermal conductivity was compared.", "properties": {"density": {"bar": "met", "least_change_taken_as_resolved": "10%"}, "Young's modulus": {"bar": "missed, with an error in a change of 20%, against a bar of 13% and 44% for predicting no change", "least_change_taken_as_resolved": "22%"}, "refractive index": {"bar": "missed, with an error in a change of 11%, against a bar of 3.5% and 22% for predicting no change", "least_change_taken_as_resolved": "13%"}, "mean bond length": {"bar": "missed, with an error in a change of 2.7% among films, against a bar of 2% and 22% for predicting no change", "least_change_taken_as_resolved": "4%"}, "mean coordination number": {"bar": "missed, with an error in a change of 13% (15% among films), against a bar of 10% and 69% for predicting no change", "least_change_taken_as_resolved": "17%"}}, "failed": {"Tauc gap, between like materials": "an error in a change of 29%, against a bar of 9% and 24% for predicting no change"}}, "remarks": ["Tauc's line is fitted to the cells' mean r²SCAN spectrum of independent electrons, raised by that much, where α is 100,000 to 400,000 cm⁻¹."], "density_g_per_cm3": {"mean": 4.62, "standard_error": 0.023, "cells": 6}, "youngs_modulus_gpa": {"mean": 24.748, "standard_error": 1.101, "cells": 6}, "refractive_index": {"mean": 3.099, "standard_error": 0.029, "cells": 4}, "static_dielectric_constant": {"mean": 18.364, "standard_error": 1.344, "cells": 4}, "tauc_gap_ev": {"mean": 1.141, "standard_error": 0.031, "cells": 4}, "mean_coordination": {"mean": 2.893, "standard_error": 0.007, "cells": 6}, "mean_bond_length_angstrom": {"mean": 2.466, "standard_error": 0.006, "cells": 6}, "formation_energy_ev_per_atom": {"mean": -0.15, "standard_error": 0.003, "cells": 6}, "reuss_lower_bound_on_youngs_modulus_gpa": 21.793, "neighbours": {"Ge": {"Ge": {"number": 0.674, "median_distance_angstrom": 2.555}, "Se": {"number": 2.878, "median_distance_angstrom": 2.456}}, "Se": {"Ge": {"number": 2.355, "median_distance_angstrom": 2.456}}}, "spectrum": {"note": "Near and below the gap it includes the defect states that so fast a quench leaves.", "photon_energy_ev": [0.1, 0.6, 1.1, 1.6, 2.1, 2.6, 3.1, 3.6, 4.1], "epsilon_2": [0.0, 0.068, 0.56, 2.141, 4.179, 6.352, 7.954, 9.39, 10.482]}, "notes_on_the_results": {"remarks": ["HSE06's highest filled and lowest empty levels at Γ, which may be a defect's, lie 0.75, 1.29, 1.33, 1.36 eV apart in the cells. It puts the six levels on each side of the gap 0.41 eV further apart, on average, than r²SCAN does.", "The cells' own indices are 3.182, 3.051, 3.074, 3.090, and those cells' mean density is 4.602 g/cm³."]}, "run_times": ["melt and quench on a learned NEP in LAMMPS, and an anneal on PET-MAD-S 1.6, 6 runs (100 atoms): 1,079 to 1,331 s each on 4 vCPUs (AMD EPYC).", "r²SCAN+rVV10 relaxation in VASP, 6 runs (100 atoms): 503 to 669 s each on 16 vCPUs (AMD EPYC, Intel Xeon).", "r²SCAN response to a field in VASP, 4 runs (100 atoms): 1,358 to 2,165 s each on 16 vCPUs (AMD EPYC, Intel Xeon).", "r²SCAN+rVV10 force constants in VASP, 4 runs (100 atoms): 426 to 824 s each on 16 vCPUs (AMD EPYC, Intel Xeon).", "r²SCAN+rVV10 elastic constants in VASP, 6 runs (100 atoms): 595 to 1,109 s each on 16 vCPUs (AMD EPYC).", "HSE06 levels in VASP, 4 runs (100 atoms): 145 to 193 s each on 16 vCPUs (AMD EPYC).", "r²SCAN optical spectrum in VASP, 4 runs (100 atoms): 332 to 570 s each on 16 vCPUs (AMD EPYC)."]}